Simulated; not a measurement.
{"formula": "V6AuSn", "space_group": "Pm-3", "property": "magnetic ground state among collinear orders", "method": {"name": "r²SCAN", "program": "dft", "known_error": "On metals of V to Ni other than oxides and halides in our tests, it told rightly whether a magnet has a net moment or is an antiferromagnet in 82 of 96, made strong magnets' net moments 14% too large on average, and gave moments to 13 of 22 that have no magnetic order. Its competing phases and elements may have used any of our builds. Put on one zero, their energies agreed within 0.13 meV per atom in nine of ten, but about one magnetic run in fifty ended in another state."}, "notes": ["The moments are spins alone, and a site's is that within a sphere whose radius is about 0.4 of its atom's shortest bond.", "The values with spin–orbit coupling rest on a further run, with no atom moved and the spins started along c. All the others leave it out.", "Plain r²SCAN's moments in the antiferromagnetic metals that we tested were about right where the measured ones are large, but 1 to 2 μB too high where those are about 2 μB or less. Plain r²SCAN also gives moments, small or large, to many metals that have no magnetic order."], "caution": "Some of these results are doubtful; see the notes after them.", "structure": {"cell": {"a": 4.955}, "sites": [["V", "6f", 0.2459, 0, 0.5], ["Au", "1a", 0, 0, 0], ["Sn", "1b", 0.5, 0.5, 0.5]], "relaxed_in": "r²SCAN", "starting_structure": "a calculated one from the Open Quantum Materials Database"}, "values": {"magnetic_order": "antiferromagnetic", "kind_of_order_is_decided_in_this_method": true, "net_moment_μB_per_formula_unit": 0.0, "site_moments_μB": {"V": [1.34, -1.34]}, "with_spin_orbit": {"sizes_of_spin_moments_μB": {"V": 1.33}}, "without_it_on_the_same_k_points": {"sizes_of_spin_moments_μB": {"V": 1.34}}, "list_of_orders": [{"order": "the ground state's order (spins opposed in all of the V–V pairs at 2.40 Å and half at 3.00 Å)", "energy_meV_per_magnetic_atom": -29}, {"order": "spins opposed in 2/3 of the V–V pairs at 2.40 Å and 2/3 at 3.00 Å (0.7 to 1.1 μB on V)", "energy_meV_per_magnetic_atom": -21}, {"order": "spins opposed in 1/3 of the V–V pairs at 2.40 Å and 2/3 at 3.00 Å (0.7 to 1.1 μB on V)", "energy_meV_per_magnetic_atom": -20}, {"order": "spins opposed in 2/3 of the V–V pairs at 2.40 Å and half at 3.00 Å (0.5 to 1.2 μB on V)", "energy_meV_per_magnetic_atom": -14.1}, {"order": "parallel spins (0.5 μB on V)", "energy_meV_per_magnetic_atom": 0}]}, "ground_state": {"method": "r²SCAN", "program": "dft", "energy_above_hull_meV_per_atom": 19}, "notes_on_the_results": {"notes": ["By their coarse meshes of k-points, the list's energies can be several meV off.", "Spins are opposed in all of the V–V pairs at 2.44 Å and in all at 2.52 Å. The spins form alternating (111) layers, 1.5 Å apart.", "This is the lowest state found from 14 collinear starts. The list's distances and energies, per V, are from rougher runs with fewer k-points, on the structure relaxed from parallel spins. With the two compared states relaxed and with the full k-points, this state lies 49 meV per V below parallel spins. The list leaves out further states, from −13.6 up.", "In its magnetic order, a distortion strains the crystal by up to 1.4% and shifts atoms by up to 0.04 Å, which is averaged out in the structure that is given."]}}